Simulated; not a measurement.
{"formula": "BaCa2SbP", "space_group": "P4mm", "property": "refractive index and optical absorption", "method": {"name": "r²SCAN+rVV10 by independent particles, moved to HSE06's gap, without excitons, local fields, phonons or spin–orbit coupling", "program": "dft", "known_error": "In our tests on 54 crystals with direct gaps over 1.2 eV, it missed the refractive index measured below the gap by 3% on average, while Abbe numbers were about a quarter too high, and absorption near the edge was often only half the measured."}, "notes": ["If p, d or f levels of Sb form a band edge, spin–orbit coupling mixes them, which can shrink the spread between polarisations.", "The onsets share the error of HSE06's gap. In our tests on 150 semiconductors to which it gave 1 to 4 eV, HSE06 missed the measured gap by 0.3 eV on average, and was up to about 1 eV too narrow in ionic ones.", "The remaining notes are on the crystal's structure and ground state.", "The gap in r²SCAN+rVV10 is typically 20 to 30% too narrow, by our tests."], "caution": "Some of these results are doubtful; see the notes after them.", "values": {"refractive_index_at_long_wavelengths": 2.56, "electronic_permittivity": 6.54, "refractive_index_at_589_nm": 3.04, "birefringence_at_long_wavelengths": 0.02, "birefringence_at_589_nm": 0.006, "abbe_number": null, "onset_of_direct_absorption_at_1_per_μm_eV": 2.31, "onset_above_band_gap_eV": 0.13, "onset_of_direct_absorption_at_10_per_μm_eV": 2.57, "direct_absorption_at_589_nm_per_μm": 0, "efficiency_of_an_ideal_solar_cell_0.5_μm_thick_by_direct_absorption_percent": 15.0}, "structure": {"cell": {"a": 5.225, "c": 6.904}, "sites": [["Ba", "1a", 0, 0, 0], ["Ca", "2c", 0.5, 0, 0.4336], ["Sb", "1b", 0.5, 0.5, 0.1533], ["P", "1a", 0, 0, 0.5569]], "relaxed_in": "r²SCAN+rVV10", "starting_structure": "a calculated one from the Alexandria database"}, "ground_state": {"method": "r²SCAN+rVV10", "program": "dft", "energy_above_hull_meV_per_atom": 89, "magnetic_order": "none"}, "notes_on_the_results": {"notes": ["Every transition is moved up by 0.30 eV, which makes the least direct gap 2.29 eV, as in HSE06. The band gap in HSE06 is 2.18 eV, and without phonons nothing is absorbed between the two.", "The transition across r²SCAN+rVV10's least direct gap, at Γ, is allowed: its Kane energy 2|p|²/m is 1.79 eV, as a mean over polarisations (2.7 across c and 0.00 along c). That is summed over the 2 transitions within about 0.03 eV of the lowest.", "Some polarisation reaches 1 per μm at 2.30 eV, and at 2.52 eV all of them do, a spread of 0.22 eV. By axis, it is first reached at 2.30 eV across c and 2.52 eV along c.", "Up to 9 eV, the mean ε₂, smoothed by 0.1 eV, has a peak of 12 at 3.9 eV.", "The mean index rises by 0.8602 from 656 to 486 nm, for an Abbe number of 2.4, which doesn't count, since the crystal absorbs at or near those wavelengths.", "Sunlight (AM1.5G) offers 10.9 mA/cm² above the band gap of 2.18 eV, of which a film 500 nm thick on a mirror, with no reflection at its front, absorbs 8.7 by direct transitions. With only the radiative loss of a perfect absorber with that gap, a film's efficiency would be 15.0%.", "Spin–orbit coupling, which is left out, narrows the least direct gap by 0.16 eV, and may move the onsets by as much."]}, "run_times": {"this_property": ["HSE06 single point with band energies (5 atoms, 54 k-points, bands at 6 k-points): 12 s on 16 vCPUs (AMD EPYC).", "r²SCAN+rVV10 single point with independent-particle optics (5 atoms, 96 k-points, 48-point k-mesh for the optics, 73 bands, k·p interpolation between the k-points): 30 s on 4 vCPUs (AMD EPYC).", "r²SCAN+rVV10 single point with independent-particle optics (5 atoms, 96 k-points, 1 k-point for the optics, 27 empty bands): 17 s on 4 vCPUs (AMD EPYC).", "Together these used 6.3 vCPU-minutes."]}}